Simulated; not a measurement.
{"formula": "TaRhSn", "space_group": "F-43m", "property": "surface energy and band edges", "of": {"face": "(1 0 0)", "termination": "half a plane of Rh, with TaSn at 1.54 Å beneath it as cut"}, "method": {"name": "r²SCAN on a slab, with HSE06 for the band edges that are marked so", "program": "dft", "known_error": "In our tests on ten faces, ionisation energies were on average 0.4 eV off in HSE06 and 0.8 in r²SCAN, and up to 1.1 and 1.7 too low (MgO), and seven faces' affinities 0.3 and 0.4 eV off on average, and up to 0.9 and 1.2; the surface energy is untested."}, "notes": ["The band edges given are the crystal's own.", "The surface stress is rough: in our test on one face of a metal, it went from 0.8 to 1.9 N/m with the mesh and the thickness.", "The cut leaves half of one plane on each side, and a face that ends in a whole plane can have very different values.", "The cut breaks 10.6 Rh–Sn (2.67 Å), 10.6 Ta–Rh (2.67 Å) and 10.6 Ta–Sn (3.08 Å) bonds per nm², for the two new faces together.", "The slab is bare and stoichiometric. A learned potential (PET-OMat) chose its cut and starting positions, from which r²SCAN relaxed it, with its middle held. A reconstruction may have been missed.", "The remaining notes are on the crystal's structure and ground state.", "In an intermetallic compound, boride, carbide or silicide of a transition metal, the gap in r²SCAN can be too wide as well as too narrow.", "With spin–orbit coupling a gap in r²SCAN is usually too narrow, so it needn't be nearer the real one than the gap without."], "caution": "Some of these results are doubtful; see the notes after them.", "structure": {"cell": {"a": 6.155}, "sites": [["Ta", "4a", 0, 0, 0], ["Rh", "4c", 0.25, 0.25, 0.25], ["Sn", "4b", 0.5, 0.5, 0.5]], "relaxed_in": "r²SCAN", "starting_structure": "a calculated one from the Materials Project", "slab": {"atoms": 42, "thickness_A": 21.5, "surface_cell": {"a": 6.16, "b": 6.16, "gamma": 90.0}}}, "values": {"surface_energy_J_per_m2": 2.31, "ionisation_energy_eV": 4.85, "electron_affinity_eV": 3.63, "ionisation_energy_hse06_eV": 4.99, "electron_affinity_hse06_eV": 3.37, "work_function_eV": 4.01, "gap_at_face_eV": 0.0, "tensile_surface_stress_averaged_over_directions_N_per_m": 2.3, "outer_atoms_move_out_from_slab_middle_A": {"Rh": -0.28}}, "ground_state": {"method": "r²SCAN", "program": "dft", "energy_above_hull_meV_per_atom": 0, "magnetic_order": "none"}, "notes_on_the_results": {"notes": ["The face has states of its own at the Fermi level. Moments or a larger reconstruction could open a gap and lower the energy.", "The band edges in HSE06 rest on its gap for the crystal, of 1.62 eV. In our tests on eight semiconductors of Ru or Ir, HSE06's gaps were 0.3 eV wider than measured on average, and r²SCAN's were the nearer in six.", "HSE06 was run on a mesh that is coarse for a slab with no gap, so its band edges are less sure.", "The values leave out spin–orbit coupling, which takes the crystal's gap from 1.22 to 1.12 eV, and can move both band edges.", "Another cut of this face, which the learned potential puts about as low or lower, wasn't calculated to the end or failed a check."]}, "run_times": {"this_property": ["The learned potential PET-OMat, first guess at the structure, which DFT may not use (3 atoms): 7 s on 4 vCPUs (Intel Xeon).", "The learned potential PET-OMat, screening and relaxations of candidate slabs, 5 runs (at most 128 atoms): from 29 s (1 face) to 64 s (7 faces) on 16 vCPUs (Intel Xeon), summing to 3.4 min.", "r²SCAN relaxation in a fixed cell, 4 runs (cell with vacuum): from 31 s (21 atoms, 12 k-points, 5 steps) to 88 s (30 atoms, 36 k-points, 6 steps) on 4 vCPUs, summing to 3.9 min.", "r²SCAN relaxation in a fixed cell (21 atoms, 54 k-points, cell with vacuum, 5 steps): 4 s on one H100 GPU.", "r²SCAN relaxation in a fixed cell (30 atoms, 36 k-points, cell with vacuum, 5 steps): 75 s on 16 vCPUs (AMD EPYC).", "r²SCAN single point, 3 runs: from 29 s (3 atoms, 3,588 k-points) to 43 s (30 atoms, 81 k-points, cell with vacuum) on 16 vCPUs (AMD EPYC), summing to 1.7 min.", "r²SCAN single point, 3 runs: from 46 s (3 atoms, 3,510 k-points) to 75 s (3 atoms, 3,211 k-points) on 4 vCPUs, summing to 3.1 min.", "r²SCAN single point (30 atoms, 78 k-points, cell with vacuum): 5 s on one H100 GPU.", "r²SCAN relaxation in a fixed cell, 6 runs (cell with vacuum): from 36 s (42 atoms, 36 k-points, 5 steps) to 9.4 min (84 atoms, 20 k-points, 7 steps) on 16 vCPUs, summing to 23 min.", "r²SCAN single point, 15 runs: from 9 s (18 atoms, 169 k-points, cell with vacuum) to 12 min (84 atoms, 42 k-points, cell with vacuum) on 16 vCPUs, summing to 41 min.", "r²SCAN single point, 7 runs: from 5 s (6 atoms, 128 k-points) to 74 s (30 atoms, 16 k-points, cell with vacuum) on 4 vCPUs (Intel Xeon), summing to 3.1 min.", "r²SCAN single point with band energies, 2 runs (bands at 26 k-points, cell with vacuum): 2.8 min (30 atoms, 117 k-points) and 3.8 min (42 atoms, 78 k-points) on 16 vCPUs (Intel Xeon).", "r²SCAN single point with band energies, 2 runs (3 atoms, bands at 1 k-point): 4 s (6×6×6 k-mesh) and 4 s (5×5×5 k-mesh) on 4 vCPUs (Intel Xeon).", "HSE06 single point with band energies (3 atoms, 6×6×6 k-mesh, bands at 1 k-point): 16 s on 16 vCPUs (AMD EPYC).", "HSE06 single point, 4 runs (cell with vacuum): from 85 s (21 atoms, 20 k-points) to 18 min (60 atoms, 9 k-points) on 16 vCPUs (Intel Xeon), summing to 28 min.", "Together these used 29 vCPU-hours and 9 s of an H100.", "These runs were for 6 cuts of its faces together."]}}